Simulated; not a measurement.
{"property": "adsorption energy", "adsorbate": "B2H6", "adsorbate_name": "diborane", "adsorbate_formula": "H6B2", "surface": "bare NiAl(110)", "series": ["Adsorption of B2H6 on bare silicides and aluminides, changing the compound"], "definition": "The energy of the slab with one adsorbate, less those of the relaxed clean slab and the free adsorbate, so that a negative one means binding. It has no zero-point, thermal or spin–orbit term.", "method": "Plane-wave PAW DFT, with a dipole correction and Gaussian smearing of 0.2 eV, extrapolated to none. r²SCAN+rVV10 relaxed the slabs at a cutoff of 570 eV with a shifted 2×2 mesh, and their energies are single points with a Γ-centred 3×3 mesh. rev-vdW-DF2, vdW-DF2 and RPBE each relaxed the lowest structure and its references again, with no search of its own (so a looser form may be lower in it) and with the slab scaled to its own lattice, at 510 eV (570 for vdW-DF2). The free adsorbate is in a box, at Γ with 0.01 eV of smearing. The DFT code's cutoffs are the middle of a smooth edge, and its single points have its search for lower electronic states. The slab's runs have no spin.", "slab": "The slab was cut from the bulk crystal, with 4 atomic layers. The lowest 2 are held at the bulk's places. Its cell has 32 Ni and 32 Al, and one adsorbate on one side, which is 1.08 per nm².", "search": "The learned potential PET-MAD with D3 and another learned potential proposed poses from 240 starts and 48 further moves. DFT took a few steps in 11 trials, and went on to relax 5. The search was for the whole molecule, and didn't look for its reactions, whose products may lie much lower. Starts were put in contact, so a barrier may lie between the gas and a structure here.", "known_errors": "Against 16 measured energies of NH₃ and small organic molecules on Cu, Ag, Au and Pt, r²SCAN+rVV10 failed our check. It missed them by 0.22 eV on average (31% of their mean), always binding too strongly, and changes between like cases by 0.22 eV (42%). The other methods' errors in the energies were 11% in rev-vdW-DF2, 34% in vdW-DF2 and 55% in RPBE (4 cases). None of those adsorbates had B. Against the RPA on its own structures, on Cu, Ru, Mo and TiN, r²SCAN+rVV10 bound molecules more strongly by 0.42 eV on average (44%, in 38 cases), and atoms and radicals by 0.45 eV (12%, in 17). rev-vdW-DF2 did so by 21% and 13%. In 70 random cases, two searches that were at least as thorough as this one differed by over 0.05 eV in five (by up to 1.2 eV, or about 50%), and in a sixth only one of them found a minimum with the molecule whole. So a lower structure is missed in a few per cent or more. In 25 cases, 1.3 to 2 times the area moved the energy by 0.02 eV on average (1%), and 0.19 at most. On ten metallic faces two more held layers moved CO's and O's energies by 0.06 eV on average (2%), and by 0.13 at most.", "doubts": ["Some of these results are doubtful; see the notes after them."], "adsorption_energy_eV": {"r²SCAN+rVV10": -0.31, "rev-vdW-DF2": -0.09, "vdW-DF2": -0.21, "RPBE": 0.46}, "agreement": "The functionals disagree on the sign, which is negative only in r²SCAN+rVV10, rev-vdW-DF2 and vdW-DF2. They span 0.77 eV, or 248% of r²SCAN+rVV10's value.", "lower_product_from_another_start": {"about": "So in r²SCAN+rVV10 the whole adsorbate is at best metastable. The barrier to this wasn't calculated and may be high, and other products may lie lower.", "binding": "It is split into B2H5 (bonded to the surface's Al and Ni) and H (bonded to the surface's Ni). Within the adsorbate 2 B–H bonds opened.", "energy_from_the_same_zero_eV": {"r²SCAN+rVV10": -1.61, "rev-vdW-DF2": -1.3, "vdW-DF2": 0.12, "RPBE": -0.54}}, "in_r²SCAN+rVV10": {"geometry": {"about": "A bond here is a distance within 0.4 Å of the sum of two covalent radii, or 0.3 Å with H.", "binding": "2 of its H are each bonded to 1 Ni of the surface; 1 of its B is bonded to 2 Ni of the surface.", "bonds_to_the_surface": {"adsorbate H (which had bonds to 1 B) to surface Ni": {"ang": [1.51, 1.51], "bond_index_ICOBI": [0.21, 0.21]}, "adsorbate B (which had bonds to 4 H) to surface Ni": {"ang": [2.08, 2.08], "bond_index_ICOBI": [0.28, 0.28]}}, "height_of_its_lowest_B_over_the_outermost_Al_and_Ni_ang": 1.69, "its_most_changed_bonds_free_and_adsorbed_ang": {"B–H": [[1.188, 1.424], [1.188, 1.424], [1.313, 1.376], [1.313, 1.376]]}, "largest_move_in_the_slab_but_for_H_ang": {"Ni": 0.22}, "shortest_distance_to_its_periodic_images_ang": 8.3}, "parts_of_the_energy_eV": {"straining_the_slab": 0.4, "straining_the_adsorbate": 2.11, "joining_the_two_in_those_shapes": -2.82}, "rVV10's_term_within_the_whole_eV": -0.24, "bader_charges_e": {"net_on_the_adsorbate's_atoms": -0.29, "at_its_closest_bonds_before_and_after": {"adsorbate H (which had bonds to 1 B)": [-0.61, -0.28], "adsorbate B (which had bonds to 4 H)": [1.89, 0.92], "surface Ni": [-1.81, -1.29]}}, "dipole_of_the_free_adsorbate_debye": 0.0, "work_function_clean_and_covered_eV": [4.87, 4.71], "d_band_centre_of_the_clean_site_from_the_fermi_level_eV": {"Ni": -1.65}, "other_relaxed_structures": [{"binding": "No atom of it is within bonding distance of the surface, and it has no ordinary hydrogen bond.", "energy_from_the_same_zero_eV": -0.24}], "structure": {"about": "In Å, from the slab's nearest atom, with z along the outward normal.", "cell_ang": [[11.43, 0.0, 0.0], [-5.715, 8.082, 0.0], [0.0, 0.0, 27.0]], "adsorbate": ["B -1.34 0.01 3.40", "H -0.29 -0.04 3.96", "H -1.29 0.99 2.55", "H -2.39 0.07 3.96", "B -1.34 0.01 1.59", "H -2.76 0.10 1.51", "H -1.40 -0.97 2.56", "H 0.08 -0.08 1.51"], "nearest_atoms_of_the_slab": ["Ni 0.00 0.00 0.00", "Ni -2.69 0.02 0.00", "Al -1.34 2.14 -0.10", "Al -1.35 -2.12 -0.10", "Al 1.53 -2.02 -0.03", "Al -4.22 2.04 -0.03", "Al -4.21 -2.01 -0.04", "Al 1.53 2.04 -0.04", "Ni 2.97 0.01 -0.21", "Ni -5.66 0.01 -0.21", "Al -1.34 0.01 -2.11", "Al 1.49 0.01 -2.07", "Al -4.18 0.01 -2.07"]}}, "as_the_other_functionals_relaxed_it": {"rev-vdW-DF2": {"lattice_longer_by_percent": 0.8, "bond_from_its_H_to_Ni_ang": 1.54}, "vdW-DF2": {"lattice_longer_by_percent": 2.8, "binding": "No atom of it is within bonding distance of the surface, and it has no ordinary hydrogen bond.", "distance_from_its_H_to_Ni_ang": 3.07}, "RPBE": {"lattice_longer_by_percent": 2.1, "bond_from_its_H_to_Ni_ang": 1.56}}, "orbital_levels_from_the_vacuum_eV": {"about": "An empty level within 1.2 eV of the vacuum is left out.", "r²SCAN+rVV10": {"free_adsorbate": {"highest_filled": -8.14, "lowest_empty": -1.6}}}, "notes_on_the_results": {"doubts": ["It counts as whole, but has 2 B–H bonds stretched by over 18%, and so has gone part of the way to a reaction."]}, "runs_below": "They are those on the slab with its adsorbate, and any that ran out of memory. The references' had like inputs, and are left out with their warnings. The first steps were stopped after six on purpose, which the DFT code can call a failure.", "run_times": ["relaxations with a learned potential, and not DFT (72 atoms): 28 s on one shared H100.", "search for poses with the learned potential PET-MAD-S 1.6.0 and D3 (72 atoms): 1,089 s on 16 vCPUs (AMD EPYC).", "r²SCAN+rVV10 first steps from several poses in the DFT code, 4 runs (72 atoms): 87 to 550 s each on 8 vCPUs (AMD EPYC).", "r²SCAN+rVV10 relaxation, 3 runs (72 atoms): 57 to 406 s each on 8 vCPUs (AMD EPYC).", "r²SCAN+rVV10 single point, 4 runs (72 atoms): 272 to 526 s each on 8 vCPUs (AMD EPYC).", "rev-vdW-DF2 relaxation, 2 runs (72 atoms): 106 to 143 s each on 8 vCPUs (AMD EPYC).", "rev-vdW-DF2 single point, 2 runs (72 atoms): 68 to 77 s each on 8 vCPUs (AMD EPYC).", "vdW-DF2 relaxation, 2 runs (72 atoms): 129 to 547 s each on 8 vCPUs (AMD EPYC).", "vdW-DF2 single point, 2 runs (72 atoms): 89 to 106 s each on 8 vCPUs (AMD EPYC).", "RPBE relaxation, 2 runs (72 atoms): 74 to 181 s each on 8 vCPUs (AMD EPYC).", "RPBE single point, 2 runs (72 atoms): 66 to 78 s each on 8 vCPUs (AMD EPYC)."]}